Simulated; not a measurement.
{"formula": "Rb2ReBr5F", "space_group": "I4mm", "property": "altermagnetism and spin splitting", "method": {"name": "r²SCAN+rVV10", "program": "dft", "known_error": "Its classing of a given order agreed with a second analysis for all 137 antiferromagnets in our tests, so it is as sure as the calculated order and structure."}, "notes": ["In the calculated order, spins are opposed in half of the Re–Re pairs at 7.25 Å and in all at 7.35 Å. The real crystal's pattern can be another.", "The values leave out spin–orbit coupling.", "The remaining notes are on the crystal's structure and ground state.", "Without a U, the gap in r²SCAN+rVV10 of a compound with moments on an open d shell can be several times too narrow.", "The magnetic orders were compared without spin–orbit coupling, which is strong on Re, and can change which is lowest.", "r²SCAN+rVV10 can choose the wrong magnetic order, or give one to a crystal that really has none."], "structure": {"cell": {"a": 7.353, "c": 10.092}, "sites": [["Rb", "4b", 0, 0.5, 0], ["Re", "2a", 0, 0, 0.2484], ["Br", "2a", 0, 0, 0.0007], ["Br", "8c", 0.2422, 0.2422, 0.2512], ["F", "2a", 0, 0, 0.4415]], "relaxed_in": "r²SCAN+rVV10", "starting_structure": "a calculated one from the Alexandria database"}, "values": {"is_altermagnet": false, "largest_spin_moment_within_a_sphere_μB": 1.33}, "ground_state": {"method": "r²SCAN+rVV10", "program": "dft", "energy_above_hull_meV_per_atom": 36, "magnetic_order": "antiferromagnetic"}, "notes_on_the_results": {"notes": ["It isn't an altermagnet, since a translation takes one spin's atoms to the other's, which makes the two spins' bands the same at every k-point. None of the orders that were searched is one."]}}